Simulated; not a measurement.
{"formula": "LaB2C", "space_group": "Pbam", "property": "electric field gradients and quadrupole couplings", "method": {"name": "r²SCAN", "program": "dft", "known_error": "In our tests on 74 crystals, 83 quadrupole couplings of various elements lay typically 10% from the measured ones, and within 25% four times in five, though small ones can be far off."}, "notes": ["The gradients are for atoms at rest. Vzz is the tensor's principal value of largest size. A coupling is the size of eQVzz/h, for the isotope's tabulated quadrupole moment Q (Stone, IAEA, INDC(NDS)-0833, 2021). A site's number counts its element's sites in the structure's order."], "caution": "Some of these results are doubtful; see the notes after them.", "values": {"sites": {"La": {"Vzz_1e21_V_per_m2": -15.2, "asymmetry": 0.54, "isotope": "139La", "quadrupole_coupling_size_MHz": 75.7, "highest_NQR_line_MHz": 15.7}, "B1": {"Vzz_1e21_V_per_m2": 0.85, "asymmetry": 0.14, "Vzz_axis": "along c", "isotope": "11B", "quadrupole_coupling_size_MHz": 0.837, "highest_NQR_line_MHz": 0.42}, "B2": {"Vzz_1e21_V_per_m2": 1.53, "asymmetry": 0.5, "Vzz_axis": "along c", "isotope": "11B", "quadrupole_coupling_size_MHz": 1.51, "highest_NQR_line_MHz": 0.783}, "C": {"Vzz_1e21_V_per_m2": 1.14, "asymmetry": 0.78}}}, "structure": {"cell": {"a": 6.816, "b": 6.901, "c": 4.194}, "sites": [["La", "4g", 0.1773, 0.1979, 0], ["B", "4h", 0.0978, 0.9045, 0.5], ["B", "4h", 0.1497, 0.4707, 0.5], ["C", "4h", 0.045, 0.6777, 0.5]], "relaxed_in": "r²SCAN", "starting_structure": "a guess, made by putting other elements into another crystal's structure, and relaxing or resizing it with learned potentials"}, "ground_state": {"method": "r²SCAN", "program": "dft", "energy_above_hull_meV_per_atom": 77, "magnetic_order": "none"}, "notes_on_the_results": {"notes": ["By Löwdin's projections, B1's p orbital along the axis of Vzz holds 0.81 electrons, and the two across it 0.84 each on average; B2's p orbital along the axis of Vzz holds 0.70 electrons, and the two across it 0.80 each on average. These counts move charge from anions to cations, so they compare only between sites with like neighbours, and to about 0.03 electron. In our tests an imbalance of under 0.2 electron followed the gradient poorly.", "At La and C, a coarser mesh of k-points may change the gradient by up to a quarter, or by 0.04 × 10²¹ V/m² where it is small.", "The remaining notes are on the crystal's structure and ground state.", "Another structure of this formula, one built by analogy with a form of CeB₂C, in space group R-3m, lies 55 meV per atom below the crystal."]}, "run_times": {"this_property": ["r²SCAN single point with electric field gradients, 2 runs (16 atoms): 8 s (450 k-points) and 19 s (980 k-points) on 16 vCPUs (Intel Xeon).", "r²SCAN single point (16 atoms, 450 k-points): 13 s on 16 vCPUs (Intel Xeon).", "Together these used 11 vCPU-minutes."]}}